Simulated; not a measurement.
{"formula": "Lu2ZnO4", "space_group": "C2/m", "property": "spin–orbit splittings at the band edges", "method": {"name": "r²SCAN with spin–orbit coupling", "program": "dft", "known_error": "In our tests on 11 semiconductors with no atom heavier than tellurium, r²SCAN's split-off energies were typically 5% under the measured ones (in Carrier and Wei, arXiv:cond-mat/0403409), while its gaps are usually too narrow, and its spin splittings have had only one test against measurement (Sakano et al., arXiv:1205.3005)."}, "notes": ["The bands, and so the gap, were made self-consistent with spin–orbit coupling, with no atom moved.", "The crystal has an inversion, which with time reversal keeps every level twofold, so no band's spins are split.", "r²SCAN puts lutetium's filled 4f level too high, so it may form the valence top here or mix into it, where a real crystal's doesn't.", "The remaining notes are on the crystal's structure and ground state.", "The gap in r²SCAN is typically 20 to 30% too narrow, by our tests."], "caution": "The crystal's structure or ground state is in some doubt; see the notes after the results.", "values": {"r²SCAN_gap_without_the_coupling_eV": 3.23, "r²SCAN_gap_with_the_coupling_eV": 3.18, "valence_top_at": "Γ", "conduction_bottom_at": "Γ", "valence_spin_splitting_meV": 0, "valence_spin_splitting_coefficient_α_eV_Å": 0, "conduction_spin_splitting_meV": 0, "conduction_spin_splitting_coefficient_α_eV_Å": 0}, "structure": {"cell": {"a": 13.191, "b": 3.449, "c": 9.628, "beta": 121.97}, "sites": [["Lu", "4i", 0.1124, 0, 0.4523], ["Lu", "4i", 0.3426, 0, 0.1866], ["Zn", "4i", 0.3508, 0, 0.7909], ["O", "4i", 0.0823, 0, 0.654], ["O", "4i", 0.2536, 0, 0.3692], ["O", "4i", 0.3001, 0, 0.9357], ["O", "4i", 0.4573, 0, 0.721]], "relaxed_in": "r²SCAN", "starting_structure": "a guess, made by putting other elements into a structure that a learned potential had relaxed, and scaling its cell"}, "ground_state": {"method": "r²SCAN", "program": "dft", "energy_above_hull_meV_per_atom": 79, "magnetic_order": "none"}, "notes_on_the_results": {"notes": ["Without the coupling, neither edge is a threefold level that lies clear of the other bands, so no split-off energy is given.", "The remaining notes are on the crystal's structure and ground state.", "The crystal's relaxation moved far from the starting structure."]}, "run_times": {"this_property": ["r²SCAN+SOC single point with band energies (14 atoms, 54 k-points, with a search for the band edges over many further k-points): 19 s on 16 vCPUs (AMD EPYC)."]}}